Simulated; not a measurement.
{"formula": "SnO2", "crystal": "SnO2", "space_group": "P4_2/mnm", "property": "how much a point defect lowers the lattice thermal conductivity", "of": {"defect": "Se on O's site", "site": "4f (0.3058, 0.3058, 0)", "charge": 0, "unpaired_electrons": 0, "guest's_distance_from_that_site_in_r²SCAN_Å": 0.59, "masses_amu": {"Se": 79.0, "O": 16.0}, "1e20_per_cm3_as_percent_of_the_atoms": 0.12}, "series": ["Defects on O's site in SnO2, at a charge of 0, as scatterers of heat", "Se on O's site in SnO2, at each charge, as a scatterer of heat", "Se on O's site in different crystals, at a charge of 0, as a scatterer of heat"], "method": {"programs": "VASP 6.6.1 for the forces, phono3py 4.13 for three-phonon scattering and the Boltzmann equation, FourPhonon 1.3 for four-phonon scattering, and our own scripts for the sum over the three lowest branches, isotope scattering (by Tamura's formula), relaxations, force constants and T-matrix", "steps": ["The defect's spin and starting structure were taken from a separate search of ours in VASP, among several structures. By that search's energies in r²SCAN, set against HSE06's band edges, this is its stable charge for Fermi levels from 1.5 to 2.85 eV above the valence-band top, in a gap of 2.85 eV.", "It was relaxed in r²SCAN in supercells of 72 and 192 sites, and from r²SCAN's structure in HSE06 and in PBEsol in 72, each at that method's own lattice constants. Its distances and stretching constants are given for the large supercell in r²SCAN, and for the small one in the other two.", "In each of those, force constants were calculated for the guest and its first neighbours, and for any far-moved or spin-bearing atoms and their neighbours, by moves of ±0.02 Å, with symmetry used for equivalent atoms. In r²SCAN's small supercell that was done for the nearest 19 atoms, out to about the second neighbours, and every method takes the outer ones' part from there. HSE06 and PBEsol take the change from the small supercell to the large one from r²SCAN. Further out, to about 9 Å, the change in the force constants comes from the defect's strain and the pure crystal's third-order constants.", "Each phonon's rate of scattering is the T-matrix's, which holds to all orders for one defect in an endless crystal (after Mingo and others, 2010). It's averaged over the defect's orientations, multiplied by the concentration, and added to the phonon's other rates. A rate that is given for a frequency is a weighted mean over the phonons within about 12% of it, each scaled to it as the fourth power (or within about 20% and as the square, for the pure crystal's). So near a sharp resonance it can be far from the rate at that very frequency. Mass and bonds interfere, so their separate parts don't add up to the whole. A resonance here is a frequency at which one scattering channel's phase shift rises through an odd multiple of π/2, where that channel scatters as strongly as it can. It may be sharp or very broad, and is counted only if the shift goes on by at least 0.1π before it falls back. The shifts are found with the crystal's spectrum smoothed over about 0.2% of its highest frequency, so a resonance that needs a sharper feature of that spectrum, such as a flat band's edge, isn't counted. In 200 tests on coarser grids of frequencies and wavevectors, 96% gave the same result within 3%. In the others the lowest resonance moved by up to 60%, or was found on only one grid.", "The pure crystal was relaxed in each method, at 0 K and with no thermal expansion. HSE06's was relaxed in r²SCAN with the hybrid's change in the forces and stress added, as found in a supercell of 72 atoms.", "Its harmonic force constants come from moving each atom by ±0.02 Å, in r²SCAN in a supercell of 192 atoms. HSE06's and PBEsol's are those, plus the method's own difference from r²SCAN in 72 atoms. Each supercell has one k-point, away from Γ, and a cutoff of 420 eV. The dipoles' long-range part has VASP's Born charges in PBEsol, and the electronic permittivity in r²SCAN from our DFT code. It's multiplied by 1.06 in HSE06 and 0.89 in PBEsol, as fitted to their distant force constants.", "Its third- and fourth-order constants were fitted to the forces in small, randomly shaken supercells, in r²SCAN and in PBEsol. HSE06 has no fit of its own. It takes r²SCAN's, with the third order multiplied by 1.00, the ratio of the two methods' cubic forces in one shaken supercell.", "The conductivity is the lattice's alone, with three-phonon, four-phonon and natural isotope scattering, and is a mean over directions unless one is named. Relaxation times were summed over a mesh of 7,225 wavevectors, except in the three lowest branches, which our own script summed over 6,000 distinct ones that crowd towards Γ. There the three- and four-phonon rates are interpolated, with the three-phonon ones near Γ calculated on meshes two and four times as fine. For longer waves than were calculated, both are taken to fall as the square of the frequency. What the full solution of the Boltzmann equation adds to the relaxation times' result was taken from a mesh of 1,053 wavevectors, and the tunnelling between branches was added."], "known_error": "This method missed our pass mark against measurements at 300 K. For 11 impurities that give few free carriers, r²SCAN's added thermal resistivity is typically off by a factor of 1.6, either way, where the mark was 1.5. The worst three are off by 2.5 to 3, and the conductivity itself typically by 22%. Of 21 pairs of their samples that differ clearly, 15 are in the right order. A twelfth impurity gave no result. No oxide is in that check. The change in the force constants is cut off beyond the nearest atoms, in every method alike. Against r²SCAN's own forces for a frozen sound wave, on ten dopants, that put the bonds' part of the scattering off by about 10% in the middle of the acoustic band, and by a typical factor of 1.5 (2.7 at worst) at the lowest frequencies tested, either way. Against published calculations of 12 defects, r²SCAN's added resistivity is within 40% for nine. For three shallow dopants it's about two to four times smaller than theirs, which we haven't explained."}, "results": {"r²SCAN": {"mean_conductivity_at_300_K_W_per_m_K": {"pure": 47.4, "1e17 per cm³": 47.4, "1e18 per cm³": 47.1, "1e19 per cm³": 44.6, "1e20 per cm³": 32.2, "1e21 per cm³": 14.6}, "defects_per_cm3_that_lower_it_by": {"a tenth": 1.8e+19, "half": 2.8e+20}, "with_1e20_defects_per_cm3": {"fall_at_300_K_percent": 32, "added_thermal_resistivity_at_300_K_m_K_per_kW": 9.9, "conductivity_at_300_K_with_part_of_the_scattering_W_per_m_K": {"the change of mass alone": 42.4, "the change of the bonds alone": 33.7}, "other_conductivities_W_per_m_K": {"across c, at 300 K": {"pure": 41.5, "with_defects": 28.4}, "along c, at 300 K": {"pure": 59.2, "with_defects": 39.9}, "at 200 K": {"pure": 80.8, "with_defects": 46.7}, "at 400 K": {"pure": 33.2, "with_defects": 24.7}, "at 600 K": {"pure": 20.8, "with_defects": 17.0}, "with boundaries that limit free paths to 20 nm, at 300 K": {"pure": 12.1, "with_defects": 9.68}, "with boundaries that limit free paths to 100 nm, at 300 K": {"pure": 23.9, "with_defects": 16.5}, "with boundaries that limit free paths to 1000 nm, at 300 K": {"pure": 37.8, "with_defects": 24.4}}, "below_which_half_of_the_heat_is_carried_by_relaxation_times_at_300_K": {"frequency_THz": {"pure": 3.1}, "free_path_nm": {"pure": 80}}, "mean_scattering_rates_of_phonons_at_300_K_per_ns": {"1.5 THz": {"by_the_defects": 1.9, "by_their_mass_alone": 0.26, "by_their_bonds_alone": 1.3, "in_the_pure_crystal": 15}, "2 THz": {"by_the_defects": 10, "by_their_mass_alone": 0.99, "by_their_bonds_alone": 5.8, "in_the_pure_crystal": 26}, "3 THz": {"by_the_defects": 85, "by_their_mass_alone": 24, "by_their_bonds_alone": 82, "in_the_pure_crystal": 52}, "4 THz": {"by_the_defects": 70, "by_their_mass_alone": 15, "by_their_bonds_alone": 70, "in_the_pure_crystal": 90}, "6 THz": {"by_the_defects": 73, "by_their_mass_alone": 24, "by_their_bonds_alone": 80, "in_the_pure_crystal": 170}, "8 THz": {"by_the_defects": 120, "by_their_mass_alone": 27, "by_their_bonds_alone": 120, "in_the_pure_crystal": 230}}}, "lowest_resonance": {"frequency_THz": 2.6}, "the_guest's_neighbours": [{"to": "1 Sn", "distance_Å": 2.38, "stretching_constant_eV_per_Å2": 15.3}, {"to": "2 Sn", "distance_Å": 2.43, "stretching_constant_eV_per_Å2": 12.7}, {"to": "1 O", "distance_Å": 2.88, "stretching_constant_eV_per_Å2": 3.5}], "O's_neighbours_in_the_pure_crystal": [{"to": "3 Sn", "distance_Å": 2.07, "stretching_constant_eV_per_Å2": 7.8}, {"to": "1 O", "distance_Å": 2.62, "stretching_constant_eV_per_Å2": 4.7}], "principal_stiffnesses_against_moving_that_atom_alone_eV_per_Å2": {"Se": [7.0, 17.3, 32.7], "O in the pure crystal": [4.5, 16.4, 24.6]}}, "HSE06": {"mean_conductivity_at_300_K_W_per_m_K": {"pure": 47.9, "1e17 per cm³": 47.9, "1e18 per cm³": 47.6, "1e19 per cm³": 45.1, "1e20 per cm³": 32.9, "1e21 per cm³": 15.0}, "defects_per_cm3_that_lower_it_by": {"a tenth": 1.9e+19, "half": 2.9e+20}, "with_1e20_defects_per_cm3": {"fall_at_300_K_percent": 31, "added_thermal_resistivity_at_300_K_m_K_per_kW": 9.6, "conductivity_at_300_K_with_part_of_the_scattering_W_per_m_K": {"the change of mass alone": 42.9, "the change of the bonds alone": 34.4}, "other_conductivities_W_per_m_K": {"across c, at 300 K": {"pure": 41.7, "with_defects": 28.8}, "along c, at 300 K": {"pure": 60.4, "with_defects": 41.0}, "at 200 K": {"pure": 82.1, "with_defects": 47.9}, "at 400 K": {"pure": 33.6, "with_defects": 25.2}, "at 600 K": {"pure": 21.0, "with_defects": 17.3}, "with boundaries that limit free paths to 20 nm, at 300 K": {"pure": 12.4, "with_defects": 9.91}, "with boundaries that limit free paths to 100 nm, at 300 K": {"pure": 24.1, "with_defects": 16.8}, "with boundaries that limit free paths to 1000 nm, at 300 K": {"pure": 38.1, "with_defects": 24.9}}, "below_which_half_of_the_heat_is_carried_by_relaxation_times_at_300_K": {"frequency_THz": {"pure": 3.1}, "free_path_nm": {"pure": 83}}, "mean_scattering_rates_of_phonons_at_300_K_per_ns": {"1.5 THz": {"by_the_defects": 1.8, "by_their_mass_alone": 0.24, "by_their_bonds_alone": 1.3, "in_the_pure_crystal": 14}, "2 THz": {"by_the_defects": 9.4, "by_their_mass_alone": 0.91, "by_their_bonds_alone": 5.7, "in_the_pure_crystal": 25}, "3 THz": {"by_the_defects": 92, "by_their_mass_alone": 17, "by_their_bonds_alone": 81, "in_the_pure_crystal": 51}, "4 THz": {"by_the_defects": 70, "by_their_mass_alone": 14, "by_their_bonds_alone": 70, "in_the_pure_crystal": 90}, "6 THz": {"by_the_defects": 71, "by_their_mass_alone": 25, "by_their_bonds_alone": 75, "in_the_pure_crystal": 170}, "8 THz": {"by_the_defects": 110, "by_their_mass_alone": 25, "by_their_bonds_alone": 110, "in_the_pure_crystal": 220}}}, "lowest_resonance": {"frequency_THz": 2.7}, "the_guest's_neighbours": [{"to": "1 Sn", "distance_Å": 2.38, "stretching_constant_eV_per_Å2": 15.3}, {"to": "2 Sn", "distance_Å": 2.42, "stretching_constant_eV_per_Å2": 13.3}, {"to": "1 O", "distance_Å": 2.89, "stretching_constant_eV_per_Å2": 3.5}], "O's_neighbours_in_the_pure_crystal": [{"to": "3 Sn", "distance_Å": 2.06, "stretching_constant_eV_per_Å2": 7.6}, {"to": "1 O", "distance_Å": 2.61, "stretching_constant_eV_per_Å2": 5.0}], "principal_stiffnesses_against_moving_that_atom_alone_eV_per_Å2": {"Se": [7.2, 17.8, 33.1], "O in the pure crystal": [4.9, 16.7, 24.6]}}, "PBEsol": {"mean_conductivity_at_300_K_W_per_m_K": {"pure": 38.6, "1e17 per cm³": 38.6, "1e18 per cm³": 38.4, "1e19 per cm³": 36.4, "1e20 per cm³": 26.4, "1e21 per cm³": 12.1}, "defects_per_cm3_that_lower_it_by": {"a tenth": 1.9e+19, "half": 2.8e+20}, "with_1e20_defects_per_cm3": {"fall_at_300_K_percent": 32, "added_thermal_resistivity_at_300_K_m_K_per_kW": 12, "conductivity_at_300_K_with_part_of_the_scattering_W_per_m_K": {"the change of mass alone": 34.9, "the change of the bonds alone": 27.7}, "other_conductivities_W_per_m_K": {"across c, at 300 K": {"pure": 33.7, "with_defects": 23.3}, "along c, at 300 K": {"pure": 48.3, "with_defects": 32.5}, "at 200 K": {"pure": 65.4, "with_defects": 38.0}, "at 400 K": {"pure": 27.1, "with_defects": 20.3}, "at 600 K": {"pure": 16.9, "with_defects": 13.9}, "with boundaries that limit free paths to 20 nm, at 300 K": {"pure": 10.9, "with_defects": 8.64}, "with boundaries that limit free paths to 100 nm, at 300 K": {"pure": 20.7, "with_defects": 14.2}, "with boundaries that limit free paths to 1000 nm, at 300 K": {"pure": 31.4, "with_defects": 20.4}}, "below_which_half_of_the_heat_is_carried_by_relaxation_times_at_300_K": {"frequency_THz": {"pure": 3.0}, "free_path_nm": {"pure": 68}}, "mean_scattering_rates_of_phonons_at_300_K_per_ns": {"1.5 THz": {"by_the_defects": 2.4, "by_their_mass_alone": 0.32, "by_their_bonds_alone": 1.8, "in_the_pure_crystal": 19}, "2 THz": {"by_the_defects": 15, "by_their_mass_alone": 1.4, "by_their_bonds_alone": 9.3, "in_the_pure_crystal": 33}, "3 THz": {"by_the_defects": 80, "by_their_mass_alone": 19, "by_their_bonds_alone": 73, "in_the_pure_crystal": 65}, "4 THz": {"by_the_defects": 73, "by_their_mass_alone": 16, "by_their_bonds_alone": 68, "in_the_pure_crystal": 110}, "6 THz": {"by_the_defects": 83, "by_their_mass_alone": 14, "by_their_bonds_alone": 90, "in_the_pure_crystal": 170}, "8 THz": {"by_the_defects": 130, "by_their_mass_alone": 35, "by_their_bonds_alone": 120, "in_the_pure_crystal": 310}}}, "lowest_resonance": {"frequency_THz": 2.5}, "the_guest's_neighbours": [{"to": "1 Sn", "distance_Å": 2.4, "stretching_constant_eV_per_Å2": 13.9}, {"to": "2 Sn", "distance_Å": 2.45, "stretching_constant_eV_per_Å2": 11.7}, {"to": "1 O", "distance_Å": 2.93, "stretching_constant_eV_per_Å2": 2.8}], "O's_neighbours_in_the_pure_crystal": [{"to": "3 Sn", "distance_Å": 2.07, "stretching_constant_eV_per_Å2": 7.3}, {"to": "1 O", "distance_Å": 2.61, "stretching_constant_eV_per_Å2": 4.4}], "principal_stiffnesses_against_moving_that_atom_alone_eV_per_Å2": {"Se": [7.6, 15.0, 28.5], "O in the pure crystal": [3.7, 15.3, 22.7]}}}, "agreement": "At 300 K, 1e20 of these defects per cm³ lower the mean conductivity by 32% in r²SCAN, 31% in HSE06 and 32% in PBEsol. So the methods roughly agree on the added resistivity, whose largest value is 1.25 times the smallest. Beside that of the O that it replaces, the guest's mean stiffness is 25% higher in r²SCAN, 26% higher in HSE06 and 23% higher in PBEsol. In every method the change of the bonds alone scatters more than that of mass. The lowest resonance is at 2.6 THz in r²SCAN, 2.7 THz in HSE06 and 2.5 THz in PBEsol.", "structure": {"host": {"cell_in_Å": {"r²SCAN": {"a": 4.765, "c": 3.207}, "HSE06": {"a": 4.756, "c": 3.194}, "PBEsol": {"a": 4.772, "c": 3.216}}, "sites_in_r²SCAN": [["Sn", "2a", 0.0, 0.0, 0.0], ["O", "4f", 0.3058, 0.3058, 0.0]], "starting_structure": "a measured one from the Crystallography Open Database"}, "the_guest's_place_in_r²SCAN_as_fractions_of_the_cell": [0.373, 0.202, 0.0], "nearby_atoms_in_r²SCAN_in_Å_from_the_guest_with_x_along_a_and_y_in_the_plane_of_a_and_b": [["Se", 0.0, 0.0, 0.0], ["Sn", -2.1, -1.12, 0.0], ["Sn", 0.71, 1.56, 1.72], ["Sn", 0.71, 1.56, -1.72], ["O", 2.25, 0.09, 1.67], ["O", 2.25, 0.09, -1.67], ["O", -1.02, -2.05, 1.64], ["O", -1.02, -2.05, -1.64], ["O", 1.54, 2.43, 0.0], ["O", 1.58, -2.47, 0.0], ["Sn", 3.0, -0.94, 0.0], ["O", -2.8, -0.09, 1.64], ["O", -2.8, -0.09, -1.64], ["O", -0.3, 0.5, 3.25], ["O", -0.3, 0.5, -3.25], ["O", -0.84, 2.91, 1.62], ["O", -0.84, 2.91, -1.62]]}, "notes": {"on all the methods": ["These values are for this defect alone, spread at random, with no clusters or precipitates. The higher concentrations may be far more than the crystal can dissolve.", "In r²SCAN the guest has moved 0.6 Å off the site of the O that it replaces, so it isn't a plain substitution.", "Spin–orbit coupling is left out.", "In r²SCAN, the added resistivity at 1e20 per cm³ changes by 2.1% without the finest mesh of wavevectors, by relaxation times, and by 3.5% if the second neighbours' own force constants come from the strain alone.", "The pure crystal's own force constants and scattering rates were calculated once beforehand, in 563 core-hours, which the runs below leave out."]}, "run_times": ["r²SCAN relaxation in VASP (72 atoms): 1,532 s on 16 vCPUs (AMD EPYC).", "r²SCAN force constants in VASP, 4 runs (72 atoms): 557 to 1,818 s each on 16 vCPUs (AMD EPYC).", "the change in the force constants, and the supercell's stability, 4 runs: 2 to 3 s each on 4 vCPUs (Intel Xeon).", "r²SCAN relaxation in VASP, 2 runs (192 atoms): 816 to 3,243 s each on 32 vCPUs (AMD EPYC, Intel Xeon).", "r²SCAN force constants in VASP, 7 runs (192 atoms): 2,055 to 6,110 s each on 32 vCPUs (AMD EPYC, Intel Xeon).", "the T-matrix, and the Boltzmann equation in phono3py, 3 runs: 217 to 246 s each on 16 vCPUs (Intel Xeon).", "the scattering's phase shifts, for any resonances, 3 runs: 52 to 57 s each on 16 vCPUs (AMD EPYC).", "HSE06 relaxation in VASP (72 atoms): 767 s on 32 vCPUs (AMD EPYC).", "HSE06 force constants in VASP, 7 runs (72 atoms): 1,040 to 1,853 s each on 32 vCPUs (AMD EPYC, Intel Xeon).", "PBEsol relaxation in VASP (72 atoms): 348 s on 16 vCPUs (AMD EPYC).", "PBEsol force constants in VASP (72 atoms): 2,243 s on 16 vCPUs (AMD EPYC)."]}